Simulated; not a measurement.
{"formula": "Au3AlSn", "space_group": "C2/m", "property": "relaxed structure and formation energy", "method": {"name": "r²SCAN", "program": "dft", "known_error": "On alloys and other crystals with few anions or none in our tests, it missed measured formation enthalpies by 0.05 eV per atom and volumes by 1.5% on average. Its competing phases and elements may have used any of our builds. Put on one zero, their energies agreed within 0.13 meV per atom in nine of ten, but about one magnetic run in fifty ended in another state."}, "notes": ["A learned potential took the relaxation's first steps, and DFT finished it. No distortion of lower symmetry was looked for, except any that an order of spins or orbitals brings, so the crystal may be unstable against one.", "The values with spin–orbit coupling rest on a further run, with no atom moved. All the others leave it out.", "The hull is built from a list of measured and predicted phases of these elements, in the same method. Most of those were relaxed by a learned potential and then loosely by DFT, which in a few left the potential's cell as it was.", "In our tests the cohesive energies of 22 transition metals missed by 0.4 eV per atom on average, and a compound carries its elements' errors in proportion.", "The states at the Fermi level are averaged over about 0.1 eV.", "A label such as Au1 counts that element's sites, in the structure's order.", "The formation energy is relative to fcc Au, fcc Al and grey Sn.", "Our list of phases has no other structure of this formula, so none was compared.", "r²SCAN puts grey tin, the reference for Sn, about 0.1 eV per atom too far below white tin, the metal (against the real difference in Mehl et al., arXiv:2010.07168). So a metal's formation energy can be about 0.1 eV too high for each Sn atom, as our fit to measured intermetallics also finds, with a wide scatter. That changes its energy above the hull only where elemental Sn is a competing phase."], "structure": {"cell": {"a": 15.654, "b": 4.043, "c": 6.78, "beta": 98.95}, "sites": [["Au", "4i", 0.0282, 0, 0.3129], ["Au", "4i", 0.1591, 0, 0.6655], ["Au", "4i", 0.315, 0, 0.0205], ["Al", "4i", 0.0877, 0, 0.9884], ["Sn", "4i", 0.3374, 0, 0.6199]], "relaxed_in": "r²SCAN", "before_relaxation": {"source": "a calculated one from the Alexandria database", "space_group": "C2/m", "cell": {"a": 15.465, "b": 4.152, "c": 6.905, "beta": 98.35}, "sites": [["Au", "4i", 0.0282, 0, 0.3106], ["Au", "4i", 0.1584, 0, 0.6626], ["Au", "4i", 0.3145, 0, 0.028], ["Al", "4i", 0.0899, 0, 0.9895], ["Sn", "4i", 0.3382, 0, 0.6223]]}}, "values": {"formation_energy_eV_per_atom": -0.168, "energy_above_hull_meV_per_atom": 78, "cohesive_energy_eV_per_atom": 3.59, "band_gap_eV": 0.0, "states_at_fermi_level_per_eV_per_atom": 0.36, "unenhanced_sommerfeld_coefficient_mJ_per_K2_per_mol_of_atoms": 0.85, "density_g_per_cm3": 11.54, "volume_Å3_per_atom": 21.2, "magnetic_order": "none", "formation_energy_with_spin_orbit_eV_per_atom": -0.177, "band_gap_with_spin_orbit_eV": 0.0, "states_at_fermi_level_with_spin_orbit_per_eV_per_atom": 0.36, "dimensions_of_bonding": 3, "is_polar": false, "nearest_neighbours_Å": {"Au–Al": 2.51, "Au–Sn": 2.79}, "neighbours": {"Au1": "2 Al at 2.51 and 2.52 Å (67° apart), 3 Au (1 at 2.81, 1 at 2.90 and 1 at 2.96 Å) and 2 Sn at 2.90 Å", "Au2": "1 Al at 2.61 Å, 3 Sn (2 at 2.80 and 1 at 2.85 Å) and 5 Au at 2.90 to 3.15 Å", "Au3": "2 Al at 2.54 Å (106° apart), 1 Sn at 2.79 Å and 5 Au (2 at 2.85, 2 at 2.92 and 1 at 3.15 Å)", "Al": "5 Au at 2.51 to 2.61 Å, 1 Al at 2.78 Å and 2 Sn at 3.40 Å", "Sn": "6 Au at 2.79 to 2.90 Å and 2 Al at 3.40 Å"}, "shortest_distances_of_other_pairs_Å": {"Sn–Sn": 3.58}, "lowest_mixture_of_other_formulas": [{"formula": "Au7Al4", "space_group": "P2_1/m", "share_of_atoms": 0.4, "formation_energy_eV_per_atom": -0.349, "structure_is_from": "our own calculations"}, {"formula": "AuSn", "space_group": "P6_3/mmc", "share_of_atoms": 0.4, "formation_energy_eV_per_atom": -0.13, "structure_is_from": "the Materials Project"}, {"formula": "Au8Al3", "space_group": "R-3c", "share_of_atoms": 0.2, "formation_energy_eV_per_atom": -0.274, "structure_is_from": "the Materials Project"}], "energy_above_that_mixture_meV_per_atom": 78}, "notes_on_the_results": {"notes": ["No lower state came from starting with parallel spins."]}, "run_times": {"relaxation_and_ground_state": ["The learned potential PET-MAD, first guess at the structure, which DFT may not use (10 atoms): 17 s on 4 vCPUs (AMD EPYC).", "r²SCAN single point, 2 runs (10 atoms): 15 s (160 k-points, light settings) and 23 s (48 k-points, spin-polarised) on 4 vCPUs (Intel Xeon).", "r²SCAN single point, 3 runs (10 atoms): from 7 s (160 k-points, spin-polarised, light settings) to 15 s (480 k-points) on 16 vCPUs, summing to 33 s.", "r²SCAN relaxation, 2 runs (10 atoms, 6 steps): 34 s (200 k-points) and 62 s (480 k-points) on 16 vCPUs (Intel Xeon).", "r²SCAN single point with band energies (10 atoms, 225 k-points, bands at 315 k-points): 15 s on 16 vCPUs (AMD EPYC).", "r²SCAN single point with density of states (10 atoms, 135 k-points, 1,080-point k-mesh for the density of states): 30 s on 16 vCPUs (Intel Xeon).", "r²SCAN+SOC single point with density of states (10 atoms, 135 k-points, 1,080-point k-mesh for the density of states): 48 s on 16 vCPUs (AMD EPYC).", "Together these used 63 vCPU-minutes."]}}